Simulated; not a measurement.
{"formula": "YSn2", "space_group": "Cmcm", "property": "Bader charges", "method": {"name": "r²SCAN, with Bader's analysis of the density", "program": "our DFT code", "known_error": "In our tests on over 100 crystals, our DFT code's and VASP's mean charges of an element differed by 0.01 e in the median, and by about 0.3 e at most, in perchlorates, where our DFT code's match a calculation with all the electrons."}, "notes": ["Sites are numbered by element in the order of the structure's list, and are given only where an element's atoms differ by 0.05 e or more.", "A Bader charge is not an oxidation state: in a salt it's usually smaller, and in an alloy it also counts how the atoms share the space.", "Our own script averages the atoms' charges, and gives any maximum of the density on a bond between two like atoms of a non-metal or metalloid to those atoms.", "Electrons between the atoms, as in an electride, count as an atom's unless the density has a maximum there.", "The values leave out spin–orbit coupling."], "values": {"mean_charges_e": {"Y": 1.55, "Sn": -0.77}, "charges_of_unlike_sites_e": {"Sn1": -0.98, "Sn2": -0.57}, "mean_basin_volumes_Å3": {"Y": 17.2, "Sn": 31.0}}, "structure": {"cell": {"a": 4.395, "b": 16.659, "c": 4.323}, "sites": [["Y", "4c", 0, 0.1009, 0.25], ["Sn", "4c", 0, 0.4395, 0.25], ["Sn", "4c", 0, 0.7486, 0.25]], "relaxed_in": "r²SCAN", "starting_structure": "a calculated one from the Materials Project"}, "ground_state": {"method": "r²SCAN", "program": "our DFT code", "energy_above_hull_meV_per_atom": 0, "magnetic_order": "none"}, "run_times": {"this_property": ["Our DFT code, r²SCAN single point with Bader charges (6 atoms, 512 k-points): 12 s on 4 vCPUs (AMD EPYC)."]}}